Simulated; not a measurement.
{"molecule": "MeNHNH2", "what": "How methylhydrazine ionises, takes up an electron and breaks into ions, in the gas", "formula": "CH6N2", "smiles": "CNN", "about": "Each species is calculated as one molecule in vacuum, in its lowest form found. Molecules are chosen to fill series, and some have never been made.", "series": ["The ions of hydrazines, in the gas", "Ions by the loss of H from hydrazines, in the gas", "Ions by the loss of CH3 from hydrazines, in the gas", "Ions by the loss of NH2 from hydrazines, in the gas"], "method": {"program": "PySCF 2.15.1, with density fitting. Our own code converges most of its orbitals, by direct minimisation, moves the atoms, and does some of its sums in a faster order.", "structures": "Relaxed in ωB97X-D3(BJ) and def2-TZVP (def2-SVP on C and H past 12 atoms), with core potentials beyond Kr, and with diffuse s and p functions for an anion. Differences of its forces gave the harmonic vibrations. Hirshfeld's charges and spins rest on spherical, spin-restricted Hartree–Fock atoms in their ground configurations, with fractional fillings.", "search": "A neutral's shapes, conformers and spins were searched with the learned potential OrbMol-v2, and then with DFT. Each ion was relaxed in its likely spins, first in def2-SVP, from the neutral's structure, from forms that the potential proposed and, with up to 8 atoms, from stretched and bent ones. It's the lowest form that any start reached, even if its bonds changed. Other isomers weren't searched for, and may lie lower.", "energies": "Differences of single points on those structures, with all electrons and scalar relativity (X2C), in x2c-TZVPPall with diffuse s, p and d functions (on H, x2c-TZVPall with a diffuse s). Each electronic state is the lowest found in ωB97X-D3(BJ), and the other methods start from it. Open shells are unrestricted, and so is a singlet where that was found to lower it. The main method is ωB97M-V, whose VV10 term is added after convergence, and B2GP-PLYP is a double hybrid. Each species has the spin that is lowest in ωB97M-V, unless all three other functionals put another lower. PBE0, and r²SCAN more so, tend to spread a hole or an extra electron too widely, which makes such ions too stable. An anion counts only if it holds its electron, in ωB97M-V and at its own structure, since the energy of one that doesn't depends on the basis.", "CCSD(T)": "On BHandHLYP's determinant of the same state, in x2c-QZVPPall with diffuse s to f functions (on H, x2c-TZVPPall with diffuse s and p). The empty orbitals are cut to the natural ones with fillings over about 10⁻⁴, and MP2 adds the rest. The valence is correlated, with the outer core of groups 1 to 12 and the filled d shell of groups 13 and 14. It isn't extrapolated to a complete basis.", "shared_terms": "Every method's value includes the same spin–orbit shift, from two-component X2C with Boettger's screening, in a split-valence basis, with 30% exact and 70% non-collinear Slater exchange, whose spin part is scaled where a transition metal's spin would otherwise change. In tests that scaling itself lowered a state by up to 0.14 eV (2% of an ionisation energy), and which states had it isn't recorded. The shift can also miss much of a degenerate level's lowering, which matters most in small radicals of heavy metals. Adiabatic values and thresholds are for 0 K, with the same unscaled zero-point energies. Vertical ones have none. An affinity is positive where the anion lies below the neutral.", "neutrals_whose_search_was_refined_in_PBE0-D3(BJ)_in_dft": ["CH3", "NHMe", "NH2"]}, "checks_against_measurements": ["On 58 measured vertical ionisation energies of main-group molecules (all closed-shell, and mostly halides, hydrides and organics), ωB97M-V is off by a mean of 0.14 eV (1.3%), which passes the limit of 3% that was set beforehand, as do its trends. Its mean signed error is -0.7%, and its largest is 0.64 eV. Its differences between related molecules are 8% off, and 123 of the 123 that are clearly not zero have the right sign. The other methods' mean errors are PBE0-D3(BJ) 2.6% on 58, r²SCAN-D4 3.9% on 58, B2GP-PLYP-D3(BJ) 1.5% on 58, CCSD(T) 0.8% on 57.", "On 34 measured adiabatic ionisation energies of main-group molecules (mostly small hydrides, halides and alkyls, and none of Ga, In, Sn or Zn), ωB97M-V is off by a mean of 0.16 eV (1.6%), which passes the limit of 3% that was set beforehand, as do its trends. Its mean signed error is -1.5%, and its largest is 0.49 eV. Its differences between related molecules are 6% off, and 62 of the 63 that are clearly not zero have the right sign. The other methods' mean errors are PBE0-D3(BJ) 2.0% on 52, r²SCAN-D4 2.6% on 52, B2GP-PLYP-D3(BJ) 1.4% on 52, CCSD(T) 0.7% on 52. Cases that ωB97M-V was probably fitted to don't count for it.", "On 16 measured thresholds of dissociative ionisation (of halomethanes, three hydrides and three carbonyls), ωB97M-V is off by a mean of 0.25 eV (2.1%), which passes the limit of 3% that was set beforehand, as do its trends. Its mean signed error is -2.1%, and its largest is 0.86 eV. Its differences between related molecules are 8% off, and 20 of the 21 that are clearly not zero have the right sign. The other methods' mean errors are PBE0-D3(BJ) 0.8% on 16, r²SCAN-D4 2.1% on 16, B2GP-PLYP-D3(BJ) 4.0% on 16, CCSD(T) 1.0% on 14.", "Vertical affinities and the other thresholds have no check of their own."], "check_of_the_search": "120 of these molecules, of up to 25 atoms, were drawn at random and calculated again from other starts, with twice the search. Of 63 main-group ones, 59 kept their ionisation energies and adiabatic affinity within 0.05 eV (about 0.5% of an ionisation energy), and in 1 a value changed by over 0.2 eV or only one search found the ion. Of 57 with a transition metal, 54 kept their ionisation energies and adiabatic affinity within 0.05 eV (about 0.5% of an ionisation energy), and in none a value changed by over 0.2 eV or only one search found the ion.", "check_in_a_second_code": "Psi4 1.11 repeated ωB97M-V's single points for 56 small molecules drawn at random, from its own first guess and with no search for the electronic state. Of 99 adiabatic ionisation energies and affinities, 88 agree within 0.02 eV (about 0.2% of an ionisation energy, or 1% of an affinity), and 9 differ by over 0.1 eV. In 8 of those Psi4's total energies are the higher, as they would be if it stopped in a higher state. The median difference is 0.3 meV. ", "ionisation": {"vertical_ionisation_energy": {"eV": {"ωB97M-V": 9.38, "PBE0-D3(BJ)": 9.24, "r²SCAN-D4": 9.13, "B2GP-PLYP-D3(BJ)": 9.38, "CCSD(T)": 9.46}, "agreement": "They agree on its sign, and span 0.33 eV (4% of ωB97M-V's).", "of_which_eV": {"spin–orbit": 0.0}}, "adiabatic_ionisation_energy": {"eV": {"ωB97M-V": 7.48, "PBE0-D3(BJ)": 7.34, "r²SCAN-D4": 7.29, "B2GP-PLYP-D3(BJ)": 7.45, "CCSD(T)": 7.61}, "agreement": "They agree on its sign, and span 0.32 eV (4% of ωB97M-V's).", "of_which_eV": {"zero-point": -0.03, "spin–orbit": 0.0}}, "the_ion's_relaxation_from_the_neutral's_structure_in_ωB97M-V_eV": -1.88, "the_orbital_that_is_emptied_in_ωB97M-V": {"percent_on": {"N 2p": 76, "H 1s": 16, "N 2s": 5}, "rms_radius_Å": 1.4, "without_that_electron_it_is_a": "doublet"}}, "attachment": {"notes": ["At the neutral's structure, MeNHNH2⁻ isn't bound in these calculations, so no vertical affinity is given.", "No form of MeNHNH2⁻ was found that holds its electron and lies less than 1 eV above MeNHNH2, in ωB97X-D3(BJ) and without zero-point energy."]}, "breaking": {"a_threshold_is": "The least energy that an electron has to bring, for two parts at rest in their lowest forms. An ion can appear later than that, since no barrier or rate of breaking is calculated, and attachment happens only at the molecule's resonances, which aren't calculated either. A negative threshold means that the step gives out energy. To break a bond into neutrals or an ion pair, an electron usually has to excite the molecule first, which can take several eV more than the energy given. Only the breaks that are listed were calculated, and another, such as one within a ligand or the loss of H2 or HX, may need less.", "breaks": [{"parts": [{"species": "CH3NNH2", "spins": {"CH3NNH2": "doublet", "CH3NNH2⁺": "singlet", "CH3NNH2⁻": "singlet"}, "in_ωB97M-V_eV": {"adiabatic ionisation energy": 6.99, "adiabatic electron affinity": -0.16}}, {"species": "H", "name": "hydrogen atom", "spins": {"H": "doublet", "H⁺": "singlet", "H⁻": "singlet"}, "in_ωB97M-V_eV": {"adiabatic ionisation energy": 13.45, "adiabatic electron affinity": 0.76}}], "thresholds": [{"bond dissociation energy at 0 K": "MeNHNH2 → CH3NNH2 + H", "eV": {"ωB97M-V": 3.29, "PBE0-D3(BJ)": 3.13, "r²SCAN-D4": 3.06, "B2GP-PLYP-D3(BJ)": 3.22, "CCSD(T)": 3.33}, "agreement": "They agree on its sign, and span 0.27 eV (8% of ωB97M-V's).", "of_which_eV": {"zero-point": -0.39, "spin–orbit": 0.0}}, {"dissociative ionisation": "e⁻ + MeNHNH2 → CH3NNH2⁺ + H + 2 e⁻", "eV": {"ωB97M-V": 10.28, "PBE0-D3(BJ)": 10.23, "r²SCAN-D4": 10.19, "B2GP-PLYP-D3(BJ)": 10.24, "CCSD(T)": 10.32}, "agreement": "They agree on its sign, and span 0.13 eV (1% of ωB97M-V's).", "of_which_eV": {"zero-point": -0.32, "spin–orbit": 0.0}, "dissociation_energy_of_MeNHNH2⁺_into_these_in_ωB97M-V_eV": 2.8}, {"dissociative ionisation": "e⁻ + MeNHNH2 → CH3NNH2 + H⁺ + 2 e⁻", "eV": {"ωB97M-V": 16.74, "PBE0-D3(BJ)": 16.77, "r²SCAN-D4": 16.66, "B2GP-PLYP-D3(BJ)": 16.8, "CCSD(T)": 16.94}, "agreement": "They agree on its sign, and span 0.28 eV (2% of ωB97M-V's).", "of_which_eV": {"zero-point": -0.39, "spin–orbit": 0.0}, "dissociation_energy_of_MeNHNH2⁺_into_these_in_ωB97M-V_eV": 9.26}, {"dissociative attachment": "e⁻ + MeNHNH2 → CH3NNH2⁻ + H", "eV": {"ωB97M-V": 3.45, "PBE0-D3(BJ)": 3.39, "r²SCAN-D4": 3.27, "B2GP-PLYP-D3(BJ)": 3.38, "CCSD(T)": 3.4}, "agreement": "They agree on its sign, and span 0.18 eV (5% of ωB97M-V's).", "of_which_eV": {"zero-point": -0.49, "spin–orbit": 0.0}}, {"dissociative attachment": "e⁻ + MeNHNH2 → CH3NNH2 + H⁻", "eV": {"ωB97M-V": 2.52, "PBE0-D3(BJ)": 2.55, "r²SCAN-D4": 2.38, "B2GP-PLYP-D3(BJ)": 2.71, "CCSD(T)": 2.61}, "agreement": "They agree on its sign, and span 0.33 eV (13% of ωB97M-V's).", "of_which_eV": {"zero-point": -0.39, "spin–orbit": 0.0}}, {"ion pair": "e⁻ + MeNHNH2 → CH3NNH2⁺ + H⁻ + e⁻", "eV": {"ωB97M-V": 9.51, "PBE0-D3(BJ)": 9.64, "r²SCAN-D4": 9.51, "B2GP-PLYP-D3(BJ)": 9.73, "CCSD(T)": 9.6}, "agreement": "They agree on its sign, and span 0.22 eV (2% of ωB97M-V's).", "of_which_eV": {"zero-point": -0.32, "spin–orbit": 0.0}}]}, {"parts": [{"species": "N2H3", "name": "hydrazinyl radical", "spins": {"N2H3": "doublet"}, "notes": ["Its ions weren't calculated here."]}, {"species": "CH3", "name": "methyl radical", "spins": {"CH3": "doublet", "CH3⁺": "singlet", "CH3⁻": "singlet"}, "in_ωB97M-V_eV": {"adiabatic ionisation energy": 9.74, "adiabatic electron affinity": 0.05}}], "thresholds": [{"bond dissociation energy at 0 K": "MeNHNH2 → N2H3 + CH3", "eV": {"ωB97M-V": 2.75, "PBE0-D3(BJ)": 2.64, "r²SCAN-D4": 2.39, "B2GP-PLYP-D3(BJ)": 2.66, "CCSD(T)": 2.75}, "agreement": "They agree on its sign, and span 0.36 eV (13% of ωB97M-V's).", "of_which_eV": {"zero-point": -0.34, "spin–orbit": 0.0}}, {"dissociative ionisation": "e⁻ + MeNHNH2 → N2H3 + CH3⁺ + 2 e⁻", "eV": {"ωB97M-V": 12.49, "PBE0-D3(BJ)": 12.63, "r²SCAN-D4": 12.54, "B2GP-PLYP-D3(BJ)": 12.43, "CCSD(T)": 12.56}, "agreement": "They agree on its sign, and span 0.20 eV (2% of ωB97M-V's).", "of_which_eV": {"zero-point": -0.3, "spin–orbit": 0.0}, "dissociation_energy_of_MeNHNH2⁺_into_these_in_ωB97M-V_eV": 5.01}, {"dissociative attachment": "e⁻ + MeNHNH2 → N2H3 + CH3⁻", "eV": {"ωB97M-V": 2.7, "PBE0-D3(BJ)": 2.72, "r²SCAN-D4": 2.52, "B2GP-PLYP-D3(BJ)": 2.7, "CCSD(T)": 2.7}, "agreement": "They agree on its sign, and span 0.20 eV (7% of ωB97M-V's).", "of_which_eV": {"zero-point": -0.37, "spin–orbit": 0.0}}]}, {"parts": [{"species": "NHMe", "name": "methylaminyl radical", "spins": {"NHMe": "doublet", "NHMe⁺": "singlet", "NHMe⁻": "singlet"}, "in_ωB97M-V_eV": {"adiabatic ionisation energy, to NHMe⁺ (rearranged)": 5.94, "adiabatic electron affinity": 0.39}, "notes": ["NHMe⁺ has 1 stretched or broken C–H bond (2.00 Å) and 1 new N–H contact at a bonding distance (1.02 Å).", "In the search's def2-SVP, the lowest form with the neutral's bonds is a triplet 3.9 eV higher, which may not be a minimum."]}, {"species": "NH2", "name": "amino radical", "spins": {"NH2": "doublet", "NH2⁺": "triplet", "NH2⁻": "singlet"}, "in_ωB97M-V_eV": {"adiabatic ionisation energy": 11.11, "adiabatic electron affinity": 0.67}}], "thresholds": [{"bond dissociation energy at 0 K": "MeNHNH2 → NHMe + NH2", "eV": {"ωB97M-V": 2.71, "PBE0-D3(BJ)": 2.62, "r²SCAN-D4": 2.36, "B2GP-PLYP-D3(BJ)": 2.58, "CCSD(T)": 2.66}, "agreement": "They agree on its sign, and span 0.35 eV (13% of ωB97M-V's).", "of_which_eV": {"zero-point": -0.38, "spin–orbit": 0.0}}, {"dissociative ionisation": "e⁻ + MeNHNH2 → NHMe⁺ (rearranged) + NH2 + 2 e⁻", "eV": {"ωB97M-V": 8.65, "PBE0-D3(BJ)": 8.72, "r²SCAN-D4": 8.56, "B2GP-PLYP-D3(BJ)": 8.54, "CCSD(T)": 8.61}, "agreement": "They agree on its sign, and span 0.18 eV (2% of ωB97M-V's).", "of_which_eV": {"zero-point": -0.24, "spin–orbit": 0.0}, "dissociation_energy_of_MeNHNH2⁺_into_these_in_ωB97M-V_eV": 1.17}, {"dissociative ionisation": "e⁻ + MeNHNH2 → NHMe + NH2⁺ + 2 e⁻", "eV": {"ωB97M-V": 13.82, "PBE0-D3(BJ)": 13.72, "r²SCAN-D4": 13.45, "B2GP-PLYP-D3(BJ)": 13.67, "CCSD(T)": 13.78}, "agreement": "They agree on its sign, and span 0.37 eV (3% of ωB97M-V's).", "of_which_eV": {"zero-point": -0.44, "spin–orbit": 0.0}, "dissociation_energy_of_MeNHNH2⁺_into_these_in_ωB97M-V_eV": 6.34}, {"dissociative attachment": "e⁻ + MeNHNH2 → NHMe⁻ + NH2", "eV": {"ωB97M-V": 2.32, "PBE0-D3(BJ)": 2.35, "r²SCAN-D4": 2.11, "B2GP-PLYP-D3(BJ)": 2.22, "CCSD(T)": 2.22}, "agreement": "They agree on its sign, and span 0.24 eV (10% of ωB97M-V's).", "of_which_eV": {"zero-point": -0.43, "spin–orbit": 0.0}}, {"dissociative attachment": "e⁻ + MeNHNH2 → NHMe + NH2⁻", "eV": {"ωB97M-V": 2.04, "PBE0-D3(BJ)": 2.08, "r²SCAN-D4": 1.83, "B2GP-PLYP-D3(BJ)": 1.94, "CCSD(T)": 1.93}, "agreement": "They agree on its sign, and span 0.25 eV (12% of ωB97M-V's).", "of_which_eV": {"zero-point": -0.39, "spin–orbit": 0.0}}, {"ion pair": "e⁻ + MeNHNH2 → NHMe⁺ (rearranged) + NH2⁻ + e⁻", "eV": {"ωB97M-V": 7.98, "PBE0-D3(BJ)": 8.18, "r²SCAN-D4": 8.03, "B2GP-PLYP-D3(BJ)": 7.89, "CCSD(T)": 7.89}, "agreement": "They agree on its sign, and span 0.29 eV (4% of ωB97M-V's).", "of_which_eV": {"zero-point": -0.25, "spin–orbit": 0.0}}]}, {"parts": [{"species": "NH2NHCH2", "spins": {"NH2NHCH2": "doublet", "NH2NHCH2⁺": "singlet", "NH2NHCH2⁻": "singlet"}, "in_ωB97M-V_eV": {"adiabatic ionisation energy": 5.96, "adiabatic electron affinity, to NH2NHCH2⁻ (as loosely held pieces)": 1.36}, "notes": ["NH2NHCH2⁻ has 1 stretched or broken N–N bond (2.79 Å). Without the long bond, its pieces are CH3N (Hirshfeld charge -0.31) and NH2 (Hirshfeld charge -0.69).", "In the search's def2-SVP, the lowest form with the neutral's bonds is a singlet 1.5 eV higher, which may not be a minimum."]}, {"species": "H", "name": "hydrogen atom", "spins": {"H": "doublet", "H⁺": "singlet", "H⁻": "singlet"}, "in_ωB97M-V_eV": {"adiabatic ionisation energy": 13.45, "adiabatic electron affinity": 0.76}}], "thresholds": [{"bond dissociation energy at 0 K": "MeNHNH2 → NH2NHCH2 + H", "eV": {"ωB97M-V": 3.89, "PBE0-D3(BJ)": 3.75, "r²SCAN-D4": 3.71, "B2GP-PLYP-D3(BJ)": 3.83, "CCSD(T)": 3.94}, "agreement": "They agree on its sign, and span 0.23 eV (6% of ωB97M-V's).", "of_which_eV": {"zero-point": -0.38, "spin–orbit": 0.0}}, {"dissociative ionisation": "e⁻ + MeNHNH2 → NH2NHCH2⁺ + H + 2 e⁻", "eV": {"ωB97M-V": 9.85, "PBE0-D3(BJ)": 9.75, "r²SCAN-D4": 9.71, "B2GP-PLYP-D3(BJ)": 9.76, "CCSD(T)": 9.87}, "agreement": "They agree on its sign, and span 0.16 eV (2% of ωB97M-V's).", "of_which_eV": {"zero-point": -0.29, "spin–orbit": 0.0}, "dissociation_energy_of_MeNHNH2⁺_into_these_in_ωB97M-V_eV": 2.38}, {"dissociative ionisation": "e⁻ + MeNHNH2 → NH2NHCH2 + H⁺ + 2 e⁻", "eV": {"ωB97M-V": 17.34, "PBE0-D3(BJ)": 17.39, "r²SCAN-D4": 17.31, "B2GP-PLYP-D3(BJ)": 17.41, "CCSD(T)": 17.54}, "agreement": "They agree on its sign, and span 0.23 eV (1% of ωB97M-V's).", "of_which_eV": {"zero-point": -0.38, "spin–orbit": 0.0}, "dissociation_energy_of_MeNHNH2⁺_into_these_in_ωB97M-V_eV": 9.87}, {"dissociative attachment": "e⁻ + MeNHNH2 → NH2NHCH2⁻ (as loosely held pieces) + H", "eV": {"ωB97M-V": 2.53, "PBE0-D3(BJ)": 2.65, "r²SCAN-D4": 2.49, "B2GP-PLYP-D3(BJ)": 2.42, "CCSD(T)": 2.41}, "agreement": "They agree on its sign, and span 0.24 eV (9% of ωB97M-V's).", "of_which_eV": {"zero-point": -0.59, "spin–orbit": 0.0}}, {"dissociative attachment": "e⁻ + MeNHNH2 → NH2NHCH2 + H⁻", "eV": {"ωB97M-V": 3.13, "PBE0-D3(BJ)": 3.16, "r²SCAN-D4": 3.03, "B2GP-PLYP-D3(BJ)": 3.32, "CCSD(T)": 3.22}, "agreement": "They agree on its sign, and span 0.29 eV (9% of ωB97M-V's).", "of_which_eV": {"zero-point": -0.38, "spin–orbit": 0.0}}, {"ion pair": "e⁻ + MeNHNH2 → NH2NHCH2⁺ + H⁻ + e⁻", "eV": {"ωB97M-V": 9.09, "PBE0-D3(BJ)": 9.17, "r²SCAN-D4": 9.03, "B2GP-PLYP-D3(BJ)": 9.25, "CCSD(T)": 9.15}, "agreement": "They agree on its sign, and span 0.22 eV (2% of ωB97M-V's).", "of_which_eV": {"zero-point": -0.29, "spin–orbit": 0.0}}]}, {"parts": [{"species": "CH3NHNH", "spins": {"CH3NHNH": "doublet", "CH3NHNH⁺": "singlet", "CH3NHNH⁻": "singlet"}, "in_ωB97M-V_eV": {"adiabatic ionisation energy": 7.0, "adiabatic electron affinity": -0.18}}, {"species": "H", "name": "hydrogen atom", "spins": {"H": "doublet", "H⁺": "singlet", "H⁻": "singlet"}, "in_ωB97M-V_eV": {"adiabatic ionisation energy": 13.45, "adiabatic electron affinity": 0.76}}], "thresholds": [{"bond dissociation energy at 0 K": "MeNHNH2 → CH3NHNH + H", "eV": {"ωB97M-V": 3.38, "PBE0-D3(BJ)": 3.24, "r²SCAN-D4": 3.18, "B2GP-PLYP-D3(BJ)": 3.31, "CCSD(T)": 3.43}, "agreement": "They agree on its sign, and span 0.25 eV (7% of ωB97M-V's).", "of_which_eV": {"zero-point": -0.37, "spin–orbit": 0.0}}, {"dissociative ionisation": "e⁻ + MeNHNH2 → CH3NHNH⁺ + H + 2 e⁻", "eV": {"ωB97M-V": 10.38, "PBE0-D3(BJ)": 10.35, "r²SCAN-D4": 10.33, "B2GP-PLYP-D3(BJ)": 10.31, "CCSD(T)": 10.36}, "agreement": "They agree on its sign, and span 0.07 eV (1% of ωB97M-V's).", "of_which_eV": {"zero-point": -0.3, "spin–orbit": 0.0}, "dissociation_energy_of_MeNHNH2⁺_into_these_in_ωB97M-V_eV": 2.9}, {"dissociative ionisation": "e⁻ + MeNHNH2 → CH3NHNH + H⁺ + 2 e⁻", "eV": {"ωB97M-V": 16.83, "PBE0-D3(BJ)": 16.88, "r²SCAN-D4": 16.79, "B2GP-PLYP-D3(BJ)": 16.89, "CCSD(T)": 17.03}, "agreement": "They agree on its sign, and span 0.24 eV (1% of ωB97M-V's).", "of_which_eV": {"zero-point": -0.37, "spin–orbit": 0.0}, "dissociation_energy_of_MeNHNH2⁺_into_these_in_ωB97M-V_eV": 9.36}, {"dissociative attachment": "e⁻ + MeNHNH2 → CH3NHNH⁻ + H", "eV": {"ωB97M-V": 3.56, "PBE0-D3(BJ)": 3.55, "r²SCAN-D4": 3.46, "B2GP-PLYP-D3(BJ)": 3.49, "CCSD(T)": 3.49}, "agreement": "They agree on its sign, and span 0.10 eV (3% of ωB97M-V's).", "of_which_eV": {"zero-point": -0.44, "spin–orbit": 0.0}}, {"dissociative attachment": "e⁻ + MeNHNH2 → CH3NHNH + H⁻", "eV": {"ωB97M-V": 2.62, "PBE0-D3(BJ)": 2.65, "r²SCAN-D4": 2.5, "B2GP-PLYP-D3(BJ)": 2.8, "CCSD(T)": 2.71}, "agreement": "They agree on its sign, and span 0.30 eV (11% of ωB97M-V's).", "of_which_eV": {"zero-point": -0.37, "spin–orbit": 0.0}}, {"ion pair": "e⁻ + MeNHNH2 → CH3NHNH⁺ + H⁻ + e⁻", "eV": {"ωB97M-V": 9.62, "PBE0-D3(BJ)": 9.77, "r²SCAN-D4": 9.65, "B2GP-PLYP-D3(BJ)": 9.8, "CCSD(T)": 9.63}, "agreement": "They agree on its sign, and span 0.18 eV (2% of ωB97M-V's).", "of_which_eV": {"zero-point": -0.3, "spin–orbit": 0.0}}]}], "notes": ["Some or all of the channels that give an ion of N2H3 are missing here, and they may need much less than those given."]}, "structures": [{"species": "MeNHNH2", "spin": "singlet", "starts_relaxed": {"by the learned potential": 24, "by DFT": 2}, "in_ωB97X-D3(BJ)": {"parts": [{"part": "CH3", "count": 1, "distances_Å": {"C–H": [1.093, 1.094, 1.103]}, "Hirshfeld_charge_e": 0.04}, {"part": "NH", "count": 1, "distances_Å": {"C–N": 1.453, "N–H": 1.011}, "Hirshfeld_charge_e": -0.05}, {"part": "NH2", "count": 1, "distances_Å": {"N–N": 1.418, "N–H": [1.013, 1.02]}, "Hirshfeld_charge_e": 0.01}], "zero_point_energy_eV": 2.243, "atoms_Å": "C 0.000 0.000 0.000; N 1.151 0.034 0.887; N 2.396 0.107 0.212; H -0.101 0.965 -0.505; H 0.067 -0.786 -0.772; H -0.904 -0.170 0.590; H 1.176 -0.796 1.465; H 2.355 -0.381 -0.682; H 2.594 1.082 0.022"}}, {"species": "MeNHNH2⁺", "spin": "doublet", "⟨S²⟩_in_ωB97M-V": 0.75, "starts_relaxed": {"by the learned potential": 46, "by DFT": 2}, "in_ωB97X-D3(BJ)": {"parts": [{"part": "CH3", "count": 1, "distances_Å": {"C–H": [1.088, 1.091, 1.094]}, "Hirshfeld_charge_e": 0.29, "Hirshfeld_spin": 0.07}, {"part": "NH", "count": 1, "distances_Å": {"C–N": 1.457, "N–H": 1.014}, "Hirshfeld_charge_e": 0.27, "Hirshfeld_spin": 0.49}, {"part": "NH2", "count": 1, "distances_Å": {"N–N": 1.311, "N–H": [1.012, 1.012]}, "Hirshfeld_charge_e": 0.44, "Hirshfeld_spin": 0.44}], "zero_point_energy_eV": 2.214, "atoms_Å": "C 0.000 0.000 0.000; N 1.135 0.388 0.826; N 2.047 1.218 0.378; H -0.445 0.894 -0.441; H 0.329 -0.688 -0.784; H -0.729 -0.489 0.643; H 1.383 -0.140 1.656; H 1.821 1.787 -0.428; H 2.812 1.479 0.987"}}], "run_times": ["search over shapes, conformers and spins, with the learned potential OrbMol-v2, 5 runs (5 to 9 atoms): 17 to 24 s each on 4 vCPUs (AMD EPYC).", "ωB97X-D3(BJ) relaxations of a neutral species, with its vibrations, and its single points in four functionals and with spin–orbit coupling, and its ions at that structure, its Hartree–Fock orbitals and its dipole in small fields, in PySCF, 8 runs (1 to 9 atoms): 6 to 215 s each on 4 vCPUs (AMD EPYC).", "CCSD(T) in a quadruple-zeta basis, in PySCF, 24 runs (1 to 9 atoms): 4 to 158 s each on 4 vCPUs (AMD EPYC, Intel Xeon).", "search over the ions' shapes, conformers and spins, with the learned potential OrbMol-v2, 7 runs (3 to 9 atoms): 16 to 78 s each on 4 vCPUs (AMD EPYC, Intel Xeon).", "ωB97X-D3(BJ) relaxations of a cation, with its vibrations, and its single points in four functionals and with spin–orbit coupling, in PySCF, 8 runs (1 to 9 atoms): 4 to 270 s each on 4 vCPUs (AMD EPYC).", "ωB97X-D3(BJ) relaxations of an anion, in PySCF (9 atoms): 134 s on 4 vCPUs (AMD EPYC).", "ωB97X-D3(BJ) relaxations of an anion, with its vibrations, and its single points in four functionals and with spin–orbit coupling, in PySCF, 7 runs (1 to 8 atoms): 4 to 344 s each on 4 vCPUs (AMD EPYC).", "ωB97X-D3(BJ) relaxations of a neutral species, with its vibrations, and its single points in four functionals and with spin–orbit coupling, in PySCF (5 atoms): 61 s on 4 vCPUs (AMD EPYC)."]}